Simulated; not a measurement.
{"formula": "C15H12BF4N3O", "space_group": "P-1", "property": "electric field gradients and quadrupole couplings", "method": {"name": "r²SCAN+rVV10", "program": "dft", "known_error": "In our tests on 74 crystals, 83 quadrupole couplings of various elements lay typically 10% from the measured ones, and within 25% four times in five, though small ones can be far off."}, "notes": ["The gradients are for atoms at rest. Vzz is the tensor's principal value of largest size. A coupling is the size of eQVzz/h, for the isotope's tabulated quadrupole moment Q (Stone, IAEA, INDC(NDS)-0833, 2021). A site's number counts its element's sites in the structure's order.", "Our tests had no ²H, and no ¹⁴N in a molecule. Where water or a CH₃, NH₃ or NH₄ group turns, a measured coupling is an average, and can be far smaller.", "The remaining notes are on the crystal's structure and ground state.", "In a crystal of molecules, the gap in r²SCAN+rVV10 was typically 35 to 45% narrower than by G₀W₀ in our tests."], "caution": "Some of these results are doubtful; see the notes after them.", "structure": {"cell": {"a": 8.151, "b": 8.35, "c": 10.382, "alpha": 87.06, "beta": 70.27, "gamma": 80}, "sites": [["C", "2i", 0.0013, 0.2207, 0.1887], ["C", "2i", 0.0332, 0.6334, 0.6071], ["C", "2i", 0.0327, 0.2249, 0.3127], ["C", "2i", 0.0904, 0.6435, 0.8547], ["C", "2i", 0.1262, 0.4987, 0.6504], ["C", "2i", 0.1377, 0.0843, 0.356], ["C", "2i", 0.1539, 0.5028, 0.7754], ["C", "2i", 0.1769, 0.9308, 0.2908], ["C", "2i", 0.2669, 0.611, 0.1532], ["C", "2i", 0.28, 0.8024, 0.328], ["C", "2i", 0.3122, 0.4556, 0.098], ["C", "2i", 0.32, 0.6437, 0.2618], ["C", "2i", 0.3467, 0.8269, 0.437], ["C", "2i", 0.4087, 0.3322, 0.1509], ["C", "2i", 0.4589, 0.3682, 0.2588], ["H", "2i", 0.0105, 0.6312, 0.5104], ["H", "2i", 0.0503, 0.1144, 0.123], ["H", "2i", 0.1084, 0.6499, 0.9527], ["H", "2i", 0.1211, 0.9162, 0.2122], ["H", "2i", 0.1777, 0.3892, 0.5878], ["H", "2i", 0.193, 0.7075, 0.1118], ["H", "2i", 0.2231, 0.3958, 0.8099], ["H", "2i", 0.2732, 0.4281, 0.0129], ["H", "2i", 0.325, 0.9989, 0.5786], ["H", "2i", 0.4464, 0.2106, 0.1081], ["H", "2i", 0.4533, 0.5521, 0.3886], ["H", "2i", 0.4667, 0.7188, 0.6926], ["B", "2i", 0.276, 0.0599, 0.8583], ["O", "2i", 0.4452, 0.7243, 0.4806], ["N", "2i", 0.1931, 0.1059, 0.4587], ["N", "2i", 0.289, 0.9792, 0.4959], ["N", "2i", 0.414, 0.52, 0.3098], ["F", "2i", 0.1146, 0.1319, 0.8449], ["F", "2i", 0.2521, 0.9374, 0.9562], ["F", "2i", 0.357, 0.1773, 0.8939], ["F", "2i", 0.3888, 0.9905, 0.7298]], "relaxed_in": "r²SCAN+rVV10", "starting_structure": "a measured one from the Crystallography Open Database"}, "values": {"sites": {"C1": {"Vzz_1e21_V_per_m2": 3.27, "asymmetry": 0.16}, "C2": {"Vzz_1e21_V_per_m2": 2.86, "asymmetry": 0.15}, "C3": {"Vzz_1e21_V_per_m2": 2.3, "asymmetry": 0.72}, "C4": {"Vzz_1e21_V_per_m2": 3.13, "asymmetry": 0.13}, "C5": {"Vzz_1e21_V_per_m2": 3.18, "asymmetry": 0.05}, "C6": {"Vzz_1e21_V_per_m2": 1.99, "asymmetry": 0.76}, "C7": {"Vzz_1e21_V_per_m2": 3.36, "asymmetry": 0.03}, "C8": {"Vzz_1e21_V_per_m2": 4.06, "asymmetry": 0.18}, "C9": {"Vzz_1e21_V_per_m2": 3.04, "asymmetry": 0.3}, "C10": {"Vzz_1e21_V_per_m2": 1.96, "asymmetry": 0.77}, "C11": {"Vzz_1e21_V_per_m2": 4.34, "asymmetry": 0.06}, "C12": {"Vzz_1e21_V_per_m2": -2.72, "asymmetry": 0.64}, "C13": {"Vzz_1e21_V_per_m2": 2.59, "asymmetry": 0.83}, "C14": {"Vzz_1e21_V_per_m2": 3.37, "asymmetry": 0.19}, "C15": {"Vzz_1e21_V_per_m2": -3.9, "asymmetry": 0.73}, "H1": {"Vzz_1e21_V_per_m2": 2.89, "asymmetry": 0.05, "isotope": "2H", "quadrupole_coupling_size_MHz": 0.2, "highest_NQR_line_MHz": 0.152}, "H2": {"Vzz_1e21_V_per_m2": 2.81, "asymmetry": 0.08, "isotope": "2H", "quadrupole_coupling_size_MHz": 0.194, "highest_NQR_line_MHz": 0.15}, "H3": {"Vzz_1e21_V_per_m2": 2.96, "asymmetry": 0.06, "isotope": "2H", "quadrupole_coupling_size_MHz": 0.205, "highest_NQR_line_MHz": 0.156}, "H4": {"Vzz_1e21_V_per_m2": 2.74, "asymmetry": 0.09, "isotope": "2H", "quadrupole_coupling_size_MHz": 0.19, "highest_NQR_line_MHz": 0.146}, "H5": {"Vzz_1e21_V_per_m2": 2.79, "asymmetry": 0.06, "isotope": "2H", "quadrupole_coupling_size_MHz": 0.193, "highest_NQR_line_MHz": 0.147}, "H6": {"Vzz_1e21_V_per_m2": 2.8, "asymmetry": 0.1, "isotope": "2H", "quadrupole_coupling_size_MHz": 0.193, "highest_NQR_line_MHz": 0.15}, "H7": {"Vzz_1e21_V_per_m2": 2.8, "asymmetry": 0.06, "isotope": "2H", "quadrupole_coupling_size_MHz": 0.193, "highest_NQR_line_MHz": 0.148}, "H8": {"Vzz_1e21_V_per_m2": 2.83, "asymmetry": 0.03, "isotope": "2H", "quadrupole_coupling_size_MHz": 0.196, "highest_NQR_line_MHz": 0.148}, "H9": {"Vzz_1e21_V_per_m2": 2.91, "asymmetry": 0.18, "isotope": "2H", "quadrupole_coupling_size_MHz": 0.201, "highest_NQR_line_MHz": 0.16}, "H10": {"Vzz_1e21_V_per_m2": 2.83, "asymmetry": 0.04, "isotope": "2H", "quadrupole_coupling_size_MHz": 0.195, "highest_NQR_line_MHz": 0.149}, "H11": {"Vzz_1e21_V_per_m2": 2.58, "asymmetry": 0.14, "isotope": "2H", "quadrupole_coupling_size_MHz": 0.178, "highest_NQR_line_MHz": 0.14}, "H12": {"Vzz_1e21_V_per_m2": 2.72, "asymmetry": 0.06, "isotope": "2H", "quadrupole_coupling_size_MHz": 0.188, "highest_NQR_line_MHz": 0.144}, "B": {"Vzz_1e21_V_per_m2": 0.25, "asymmetry": 0.2, "Vzz_axis": "towards a neighbouring F", "isotope": "11B", "quadrupole_coupling_size_MHz": 0.25, "highest_NQR_line_MHz": 0.126}, "O": {"Vzz_1e21_V_per_m2": -12.9, "asymmetry": 0.67, "isotope": "17O", "quadrupole_coupling_size_MHz": 7.97, "highest_NQR_line_MHz": 2.23}, "N1": {"Vzz_1e21_V_per_m2": -11.1, "asymmetry": 0.23, "isotope": "14N", "quadrupole_coupling_size_MHz": 5.48, "highest_NQR_line_MHz": 4.42}, "N2": {"Vzz_1e21_V_per_m2": 5.6, "asymmetry": 0.97, "isotope": "14N", "quadrupole_coupling_size_MHz": 2.77, "highest_NQR_line_MHz": 2.74}, "N3": {"Vzz_1e21_V_per_m2": 2.37, "asymmetry": 0.03, "isotope": "14N", "quadrupole_coupling_size_MHz": 1.17, "highest_NQR_line_MHz": 0.889}, "F1": {"Vzz_1e21_V_per_m2": 14.5, "asymmetry": 0.05}, "F2": {"Vzz_1e21_V_per_m2": 14.5, "asymmetry": 0.04}, "F3": {"Vzz_1e21_V_per_m2": 14.3, "asymmetry": 0.01}, "F4": {"Vzz_1e21_V_per_m2": 13.8, "asymmetry": 0.12}}}, "ground_state": {"method": "r²SCAN+rVV10", "program": "dft", "energy_above_hull_meV_per_atom": 229, "magnetic_order": "none"}, "notes_on_the_results": {"notes": ["By Löwdin's projections, B's p orbital along the axis of Vzz holds 0.51 electrons, and the two across it 0.51 each on average. These counts move charge from anions to cations, so they compare only between sites with like neighbours, and to about 0.03 electron. In our tests an imbalance of under 0.2 electron followed the gradient poorly.", "Where the asymmetry is near 1, Vzz's sign and axis say little."]}, "run_times": {"this_property": ["r²SCAN+rVV10 single point with electric field gradients (72 atoms, 72 k-points): 40 s on 16 vCPUs (Intel Xeon).", "r²SCAN+rVV10 single point (72 atoms, 72 k-points): 2.2 min on 16 vCPUs (Intel Xeon).", "Together these used 46 vCPU-minutes."]}}